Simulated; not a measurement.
{"material": "amorphous Ni₅₆B₂₃Mo₂₁", "nominal_atomic_percent": {"B": 23.0, "Mo": 21.0, "Ni": 56.0}, "how_its_cells_were_made": "The learned potential PET-MAD-S 1.6 cooled 6 melts of about 100 atoms (starting temperature 2900 to 3300 K) at 79 to 91 K/ps, with its pressure corrected to DFT's, to 45% of their starting temperature, and then to 300 K in a few ps. VASP, in r²SCAN at one k-point, without spin, then relaxed each glass's atoms and volume at 0 K. So fast a quench leaves more disorder than a real glass has, and the composition may really crystallise or unmix.", "cells": 6, "density": {"method": "The volume that VASP's r²SCAN gave after the learned potential's quench.", "known_error": "Against 31 measured amorphous metals it was 3% high on average, and its root-mean-square error in a change was 9%.", "g_per_cm3": 8.74}, "resistivity": {"method": "Calculated by the Kubo–Greenwood formula, in r²SCAN without spin, by our plane-wave PAW DFT code, at 500 eV on a shifted 3×3×3 mesh. The formula's delta function is broadened to a half-width of 0.1 eV at 1/e of its height. The cells' conductivities are averaged over the axes and then over the cells. The structure is VASP's relaxed one, with no thermal motion, so the temperature enters only by the Fermi function. Spin–orbit coupling, localisation beyond the cell, and a real sample's impurities, voids and surfaces are left out.", "known_error": "It narrowly missed our bar on 93 measured amorphous metals with under 40% of Mn, Fe and Co. It was about 10% low on average, and the root-mean-square error of the logarithm was 26% (32% among films), against 53% for one constant. By a split made afterwards, the 71 that are based on transition metals give 21% against 28%, with 83% of clearly different pairs in the right order, where our bar is 85%. All ten that measure over 300 µΩ cm came out at 0.4 to 0.7 of that. Only one of the 93 held nitrogen, and none was a boride or phosphide of an early transition metal.", "numerical_tests": "In tests on other cells, a 4×4×4 mesh moved seven resistivities by −2 to +7%. In PBEsol, 200 atoms moved three glasses' by about 1%, and raised a better conductor's by 19%. Our own sum on VASP's matrix elements agreed within 3% in three cells, in r²SCAN and PBEsol.", "cautions": ["Some of these results are doubtful; see the notes after them."], "at_300_k_microohm_cm": 144.0, "its_standard_error_over_the_cells": 4.0, "by_cell_microohm_cm": {"1": 159.0, "2": 128.0, "3": 148.0, "4": 136.0, "5": 148.0, "6": 150.0}, "at_other_broadenings_microohm_cm": {"0.05 eV": 148.0, "0.2 eV": 140.0, "0.4 eV": 135.0}, "notes_on_the_results": {"cautions": ["In cells 1 and 3, the program found no broadening at which the conductivity is level at 300 K.", "Among the checked alloys that were calculated at 100 to 200 µΩ cm, one constant did as well as this method (22%), so a small difference from another such alloy may not be real."]}}, "thermal_conductivity": {"method": "The electrons' part is from the same Kubo–Greenwood sums, in r²SCAN without spin, by our plane-wave PAW DFT code. The vibrations' part is by the harmonic theory of Allen and Feldman, in r²SCAN without spin, by our plane-wave PAW DFT code. That relaxed the atoms of cells 1 and 2 again, and found the force constants by perturbation theory, at 500 eV and Γ with the levels smeared by 0.2 eV. They were interpolated to 4×4×4 wavevectors, and the theory's delta function was given a standard deviation of 0.7 to 0.76 meV. The structure is frozen at every temperature. Anharmonicity and the long free paths of sound waves are left out.", "known_error": "It failed our check on 17 totals from laboratories, with a root-mean-square error of the logarithm of 44%, against 42% for a guess from one resistivity for all. Without one paper's three Fe–Sn films, whose values are indirect, those are 27 and 39%. By a split made afterwards, the seven non-magnetic ones, all bulk glasses of Zr or Pd, give 9 and 15%, but are too few to judge by. The electrons' part has the resistivity's error. In five non-magnetic glasses the vibrations' part was 0.4 to 0.8 of what the measured total leaves after the Wiedemann–Franz law. Only room temperature was compared.", "cautions": ["Some of these results are doubtful; see the notes after them."], "total_at_300_k_w_per_m_k": 5.99, "electrons_part_at_300_k_w_per_m_k": 5.15, "their_lorenz_number_v2_per_k2": 2.47e-08, "vibrations_part_at_300_k_w_per_m_k": 0.84, "total_by_temperature_w_per_m_k": {"100 K": 2.28, "150 K": 3.28, "200 K": 4.2, "250 K": 5.1, "300 K": 5.99, "400 K": 7.76, "500 K": 9.53, "600 K": 11.3}, "notes_on_the_results": {"cautions": ["In cell 2, some interpolated modes away from Γ are imaginary, and are left out."]}}, "thermopower": {"method": "The same Kubo–Greenwood sums, in r²SCAN without spin, by our plane-wave PAW DFT code.", "known_error": "It isn't converged in the mesh or the broadening, and halving or doubling that flipped its sign in about a third of 270 alloys. In three papers' nine glasses, eight of them based on Ca or Ga, its sign was right, and its root-mean-square error was 4 µV/K, against 6 for guessing zero. It didn't follow their changes with composition.", "at_300_k_microvolt_per_k": 1.3, "its_standard_error_over_the_cells": 1.0, "at_other_broadenings_microvolt_per_k": {"0.05 eV": -1.0, "0.2 eV": 1.9}}, "density_of_states": {"method": "Our sums over the same levels, in r²SCAN without spin, by our plane-wave PAW DFT code, each broadened by exp(−x²/s²) with s = 0.15 eV, and counting both spins.", "known_error": "It wasn't checked against measurements. A measured Sommerfeld coefficient is larger than the bare one, by the electrons' coupling to vibrations and spins.", "at_the_fermi_level_per_ev_and_atom": 0.7, "bare_sommerfeld_coefficient_mj_per_k2_and_mole_of_atoms": 1.7, "by_depth_below_the_fermi_level_per_ev_and_atom": {"0.5 eV": 1.09, "1 eV": 1.46, "1.5 eV": 1.57, "2 eV": 1.48, "2.5 eV": 1.48, "3 eV": 1.56, "3.5 eV": 1.4, "4 eV": 1.08, "4.5 eV": 0.83, "5 eV": 0.56, "5.5 eV": 0.42, "6 eV": 0.37, "6.5 eV": 0.3, "7 eV": 0.2, "7.5 eV": 0.01, "8 eV": 0.1}}, "thermodynamics": {"method": "Our harmonic sums over the modes of cells 1 and 2, in r²SCAN without spin, by our plane-wave PAW DFT code, at constant volume and with no part for electrons or spins.", "known_error": "They weren't checked against measurements. They leave out anharmonicity, expansion, the glass transition and the configurational entropy.", "heat_capacity_j_per_g_k": {"100 K": 0.201, "150 K": 0.281, "200 K": 0.331, "250 K": 0.363, "300 K": 0.384, "400 K": 0.409, "500 K": 0.422, "600 K": 0.43}, "vibrational_entropy_at_300_k_j_per_k_and_mole_of_atoms": 25.4, "zero_point_energy_mev_per_atom": 49.4}, "run_times": ["r²SCAN ground state and Kubo–Greenwood sums in our DFT code, 6 runs (96 to 104 atoms): 155 to 217 s each on 16 vCPUs (AMD EPYC).", "r²SCAN relaxation, perturbation theory and Allen–Feldman sums in our DFT code, 2 runs (96 to 104 atoms): 534 to 690 s each on 16 vCPUs (AMD EPYC)."]}